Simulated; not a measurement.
{"material": "amorphous SiO₂/largely crystalline HfO₂ with an oxide layer of 75% Mo and 25% Dy", "family": "dipole layers between amorphous silica and largely crystalline hafnia", "design": {"dopant": "Mo", "codopant": "Dy", "share": 25}, "added_cations_1e14_per_cm2": {"Dy": 1.81, "Mo": 5.44}, "method": "Learned potentials made this structure. NEP89 quenched the two films, and PET-MAD relaxed them, and then, with every mass set to 25 u, melted the middle of the stack at 5000 K, held it at 3200 K for 4.5 ps, cooled it to 1400 K in 9 ps and then to 100 K, and relaxed it. r²SCAN in our DFT code at 500 eV (PAW, Γ point, dipole correction) then relaxed it for up to 12 steps, towards 0.12 eV/Å. Atoms tagged 0 stayed where the potentials put them, and those tagged 2 moved as one body. The undoped stacks' and crystalline oxides' values were calculated beforehand in our DFT code, with the same PAW files. A threshold shift is the vacuum step of a blank, which is the same stack with a layer of HfO₂, less this stack's. The learned potential is poor for open 4f shells, so it melted Y in place of Dy, and only the DFT relaxation tells the two apart. There Dy is trivalent, with its 4f electrons held in the core, so their levels are left out of the gap.", "check_against_measurements": "This method missed its check: for six elements, differences between mean shifts were 0.32 V off, where 0.25 was allowed and predicting no change gives 0.44. That supports a large change's direction, and not its size. The other quantities are unchecked. Measured with Dy alone, in other stacks: about −0.25 V from a 1 nm cap, of which an unknown share reached the interface (Van Elshocht et al., Journal of Vacuum Science and Technology B 27, 209, 2009). No measured shift was compared for Mo.", "limits": "There is no silicon channel, gate metal or fixed charge, and the layer was put at the interface by hand. The potentials have no explicit long-range electrostatics. PET-MAD's energies favour large dipoles more than r²SCAN's do, so it probably exaggerates differences between layers. The slab's free faces can set its gap. The melt's height is fixed by an assumed volume for each oxide, which the added thickness mostly repeats.", "note": "This is one small glass. Its step scatters from glass to glass by 0.6 to 1.2 V, depending on the layer, so only the mean of many is a prediction. A state's shares are as our DFT code divides it among the atoms, and another division would give other shares.", "caution": "Some of these results are doubtful; see the notes after them.", "zero_of_the_shifts": "The blank only adds HfO₂ to HfO₂, which should shift nothing, yet its vacuum step lies 0.26 ± 0.05 V from that of the stack with no layer, for an unknown cause. So the zero of these shifts is unsure by about that much, and those from the blank were mostly more negative than the measured ones. This layer's mean shift is negative from the blank and positive from the stack with no layer, so the calculation doesn't show which way it moves a threshold.", "threshold_shift_of_all_cells_V": {"mean": -0.153, "standard_error": 0.077, "cells": 123, "mean_from_the_stack_with_no_layer": 0.105}, "r2SCAN": {"vacuum_step_hafnia_less_silica_eV": -2.856, "slab_gap_eV": 1.122, "highest_filled_state_shares": {"O": 0.95, "Si": 0.04, "Hf": 0.0, "Mo": 0.0, "Dy": 0.01}, "lowest_empty_state_shares": {"O": 0.37, "Si": 0.0, "Hf": 0.04, "Mo": 0.59, "Dy": 0.0}, "threshold_shift_V": 2.309, "largest_force_left_eV_per_angstrom": 0.116, "dopants": {"Dy": {"effective_coordination_number": 5.07, "oxygen_bond_angstrom": 2.23, "share_of_its_oxygens_on_Si": 0.58, "share_of_its_oxygens_on_Hf": 0.17}, "Mo": {"effective_coordination_number": 3.99, "oxygen_bond_angstrom": 1.794, "share_of_its_oxygens_on_Si": 0.12, "share_of_its_oxygens_on_Hf": 0.46}}, "Si_O_Si_bridges": 43, "oxygens_on_one_Si": 10, "O_O_bonds": 0}, "structure_from_the_learned_potentials": {"cell_angstrom": [10.5, 10.5, 30.0], "elements": "O O Si Si O O O O O Si O O O Si Si Si O O Si O Si O O Si O Si O Si O O O O O O O Si Si O Si O Si Si Si O O O Si Si O Si O O O O Si O O Si O O O O O O Si O O O O O Si O Hf O O O O Hf Hf Hf O O O O O Hf O Hf O Hf O O O O Hf Hf O O Hf O O O Hf Hf Hf O O O O Hf O O Hf O O Hf Hf O O O O O O O O Hf O Hf O O O O Hf O O O Hf Hf O Hf O O Hf O O O Mo O O O O O O O Dy O O Mo Mo O O O O Mo O O Mo Dy Mo O O O O", "tags": "01011100010100111110101100111011011000000010000101000001101110110101001122121222111121212111222212121112122211222112112212211112111212212221121211111111111111111111111111111", "positions_angstrom": [[4.548, 9.423, 6.048], [9.611, 3.384, 9.274], [1.286, 8.733, 8.657], [9.274, 2.509, 10.676], [2.122, 10.313, 12.47], [3.176, 0.773, 9.929], [8.358, 1.677, 8.218], [8.595, 7.397, 7.512], [8.01, 4.345, 7.324], [4.882, 6.093, 9.958], [7.079, 8.586, 5.559], [9.027, 0.879, 10.632], [4.397, 6.359, 8.435], [4.321, 5.8, 6.939], [2.458, 6.284, 11.989], [1.216, 9.198, 11.697], [9.094, 8.934, 9.56], [6.003, 7.153, 10.647], [5.99, 8.62, 11.398], [0.946, 1.65, 8.2], [9.345, 7.414, 8.981], [2.76, 8.645, 7.97], [5.029, 9.468, 10.397], [3.114, 1.065, 12.811], [8.089, 6.135, 5.332], [7.242, 4.876, 5.979], [3.488, 8.577, 15.346], [2.432, 1.892, 9.017], [1.666, 7.68, 12.118], [6.336, 0.711, 5.076], [3.515, 6.334, 10.802], [2.499, 2.535, 12.524], [6.229, 2.314, 7.116], [3.312, 3.388, 17.689], [0.138, 2.696, 11.55], [0.662, 1.818, 6.59], [0.393, 9.435, 5.983], [3.767, 2.085, 8.05], [6.037, 2.273, 5.518], [2.039, 2.406, 6.014], [8.977, 3.139, 7.787], [6.831, 1.205, 8.116], [8.916, 9.787, 10.915], [0.237, 0.528, 5.684], [6.647, 10.227, 7.495], [4.456, 2.57, 5.377], [3.451, 2.866, 6.633], [6.068, 7.923, 17.514], [1.895, 8.942, 5.541], [1.578, 3.37, 11.462], [9.952, 2.892, 6.505], [6.951, 3.549, 5.007], [3.434, 4.455, 6.915], [9.718, 8.455, 5.389], [8.378, 7.651, 5.924], [3.507, 0.934, 14.403], [2.181, 3.185, 9.958], [3.227, 8.516, 6.396], [7.466, 9.315, 11.491], [5.949, 1.227, 9.53], [10.123, 9.392, 11.973], [3.613, 6.975, 6.068], [4.568, 0.95, 12.014], [5.673, 4.737, 10.117], [6.135, 9.835, 5.998], [8.782, 6.311, 9.963], [0.512, 7.299, 8.834], [4.69, 7.122, 17.589], [0.296, 9.447, 7.596], [5.799, 5.492, 6.373], [4.734, 0.548, 10.4], [1.431, 9.407, 10.104], [1.485, 0.13, 23.464], [5.32, 8.884, 22.984], [1.048, 1.957, 19.272], [0.117, 0.133, 24.936], [1.208, 7.108, 21.304], [9.322, 1.879, 24.564], [1.485, 7.13, 23.462], [9.322, 8.878, 24.566], [5.514, 1.036, 16.306], [8.076, 3.246, 11.396], [3.364, 5.582, 15.954], [6.278, 8.547, 19.05], [5.365, 7.132, 24.943], [5.0, 5.35, 20.879], [8.177, 0.129, 24.992], [2.41, 7.261, 19.675], [2.597, 1.88, 23.18], [10.319, 5.34, 20.848], [3.925, 3.675, 21.017], [3.569, 9.151, 19.704], [0.118, 7.132, 24.937], [8.177, 3.63, 24.991], [4.07, 8.878, 24.568], [6.734, 7.13, 23.469], [3.546, 1.492, 19.931], [0.07, 5.385, 22.979], [10.256, 9.052, 20.88], [7.845, 1.88, 23.18], [9.182, 7.187, 21.1], [8.014, 0.423, 16.93], [3.756, 1.868, 16.281], [1.485, 3.63, 23.463], [2.24, 0.178, 19.18], [8.177, 7.129, 24.993], [5.366, 0.131, 24.941], [7.846, 5.381, 23.179], [6.484, 3.707, 21.347], [5.243, 1.946, 20.837], [7.848, 8.879, 23.18], [5.366, 3.631, 24.943], [4.069, 5.379, 24.569], [6.413, 2.112, 19.269], [1.187, 3.622, 21.361], [4.07, 1.878, 24.569], [4.654, 5.049, 17.536], [6.602, 7.155, 21.14], [0.071, 8.884, 22.98], [5.319, 5.384, 22.985], [7.455, 10.291, 14.202], [0.117, 3.631, 24.935], [2.925, 3.63, 24.991], [8.892, 8.583, 19.145], [1.253, 0.152, 21.328], [10.384, 1.802, 20.916], [9.21, 0.232, 20.792], [6.734, 0.129, 23.469], [1.148, 5.289, 19.412], [8.877, 8.056, 15.568], [3.991, 7.108, 21.089], [2.925, 0.129, 24.991], [7.581, 3.709, 19.5], [0.07, 1.884, 22.978], [2.598, 8.88, 23.176], [5.994, 0.091, 21.305], [9.321, 5.379, 24.565], [6.734, 3.63, 23.469], [5.319, 1.885, 22.985], [2.422, 3.581, 19.613], [10.063, 0.046, 15.061], [2.924, 7.129, 24.99], [5.194, 8.8, 20.807], [2.597, 5.38, 23.178], [8.728, 5.566, 19.389], [5.39, 8.516, 12.877], [7.815, 6.528, 15.292], [9.202, 3.485, 20.711], [5.906, 5.784, 15.463], [1.049, 8.958, 19.385], [5.735, 4.8, 12.934], [2.727, 0.575, 17.312], [4.195, 3.479, 14.759], [5.861, 3.512, 16.958], [7.462, 5.236, 11.233], [6.332, 8.702, 16.145], [7.775, 6.437, 13.571], [8.565, 9.915, 15.484], [7.15, 2.189, 16.693], [8.386, 2.99, 17.77], [3.571, 5.432, 19.256], [8.787, 5.256, 15.75], [7.376, 6.905, 17.628], [7.906, 7.24, 19.579], [7.675, 2.544, 15.148], [1.104, 7.15, 15.037], [4.66, 5.069, 14.224], [5.202, 9.786, 14.549], [2.504, 7.25, 15.963], [1.546, 4.949, 11.857], [6.108, 5.148, 19.176], [3.323, 6.048, 13.405], [1.987, 7.41, 17.655]]}, "structure_after_r2SCAN": {"cell_angstrom": [10.5, 10.5, 30.0], "elements": "O O Si Si O O O O O Si O O O Si Si Si O O Si O Si O O Si O Si O Si O O O O O O O Si Si O Si O Si Si Si O O O Si Si O Si O O O O Si O O Si O O O O O O Si O O O O O Si O Hf O O O O Hf Hf Hf O O O O O Hf O Hf O Hf O O O O Hf Hf O O Hf O O O Hf Hf Hf O O O O Hf O O Hf O O Hf Hf O O O O O O O O Hf O Hf O O O O Hf O O O Hf Hf O Hf O O Hf O O O Mo O O O O O O O Dy O O Mo Mo O O O O Mo O O Mo Dy Mo O O O O", "tags": "01011100010100111110101100111011011000000010000101000001101110110101001122121222111121212111222212121112122211222112112212211112111212212221121211111111111111111111111111111", "positions_angstrom": [[4.548, 9.423, 6.048], [9.593, 3.394, 9.281], [1.286, 8.733, 8.657], [9.277, 2.511, 10.678], [2.096, 10.351, 12.454], [3.173, 0.821, 9.965], [8.358, 1.677, 8.218], [8.595, 7.397, 7.512], [8.01, 4.345, 7.324], [4.906, 6.087, 9.933], [7.079, 8.586, 5.559], [9.049, 0.885, 10.621], [4.397, 6.359, 8.435], [4.321, 5.8, 6.939], [2.45, 6.33, 11.926], [1.196, 9.238, 11.667], [9.099, 8.938, 9.547], [6.036, 7.154, 10.575], [6.009, 8.6, 11.348], [0.946, 1.65, 8.2], [9.35, 7.419, 8.968], [2.76, 8.645, 7.97], [5.004, 9.459, 10.399], [3.093, 1.104, 12.754], [8.089, 6.135, 5.332], [7.242, 4.876, 5.979], [3.448, 8.633, 15.151], [2.43, 1.91, 9.004], [1.658, 7.719, 12.057], [6.336, 0.711, 5.076], [3.553, 6.355, 10.793], [2.534, 2.581, 12.443], [6.229, 2.314, 7.116], [3.302, 3.495, 17.562], [0.154, 2.712, 11.537], [0.662, 1.818, 6.59], [0.393, 9.435, 5.983], [3.767, 2.085, 8.05], [6.037, 2.273, 5.518], [2.039, 2.406, 6.014], [8.977, 3.139, 7.787], [6.831, 1.205, 8.116], [8.917, 9.798, 10.889], [0.237, 0.528, 5.684], [6.647, 10.227, 7.495], [4.456, 2.57, 5.377], [3.451, 2.866, 6.633], [6.061, 8.033, 17.364], [1.895, 8.942, 5.541], [1.578, 3.411, 11.406], [9.952, 2.892, 6.505], [6.951, 3.549, 5.007], [3.434, 4.455, 6.915], [9.718, 8.455, 5.389], [8.378, 7.651, 5.924], [3.489, 1.005, 14.347], [2.168, 3.23, 9.906], [3.227, 8.516, 6.396], [7.458, 9.337, 11.446], [5.951, 1.219, 9.536], [10.108, 9.401, 11.965], [3.613, 6.975, 6.068], [4.579, 0.901, 12.033], [5.677, 4.721, 10.095], [6.135, 9.835, 5.998], [8.817, 6.309, 9.956], [0.512, 7.299, 8.834], [4.702, 7.212, 17.459], [0.296, 9.447, 7.596], [5.799, 5.492, 6.373], [4.735, 0.543, 10.393], [1.417, 9.455, 10.082], [1.444, 0.244, 23.279], [5.279, 8.998, 22.8], [1.027, 2.059, 19.093], [0.075, 0.248, 24.752], [1.188, 7.218, 21.106], [9.281, 1.994, 24.379], [1.443, 7.244, 23.278], [9.281, 8.992, 24.382], [5.543, 1.093, 16.164], [8.081, 3.221, 11.426], [3.384, 5.652, 15.844], [6.294, 8.652, 18.902], [5.324, 7.247, 24.758], [4.965, 5.449, 20.699], [8.136, 0.244, 24.807], [2.412, 7.394, 19.48], [2.556, 1.994, 22.995], [10.3, 5.438, 20.652], [3.895, 3.778, 20.835], [3.558, 9.264, 19.515], [0.076, 7.247, 24.752], [8.135, 3.744, 24.806], [4.028, 8.992, 24.383], [6.692, 7.244, 23.284], [3.522, 1.58, 19.778], [0.028, 5.5, 22.794], [10.245, 9.17, 20.687], [7.804, 1.994, 22.995], [9.153, 7.3, 20.922], [8.035, 0.502, 16.793], [3.824, 1.995, 16.138], [1.443, 3.744, 23.278], [2.226, 0.298, 18.972], [8.135, 7.243, 24.808], [5.324, 0.246, 24.756], [7.804, 5.495, 22.994], [6.455, 3.825, 21.169], [5.214, 2.051, 20.658], [7.806, 8.993, 22.996], [5.324, 3.746, 24.758], [4.028, 5.493, 24.384], [6.386, 2.207, 19.104], [1.151, 3.733, 21.183], [4.028, 1.993, 24.384], [4.646, 5.128, 17.398], [6.6, 7.278, 20.957], [0.029, 8.998, 22.795], [5.278, 5.499, 22.8], [7.43, 10.358, 14.064], [0.075, 3.745, 24.75], [2.883, 3.745, 24.806], [8.873, 8.711, 18.977], [1.216, 0.261, 21.152], [10.355, 1.909, 20.727], [9.181, 0.341, 20.619], [6.693, 0.243, 23.284], [1.098, 5.372, 19.212], [8.802, 8.065, 15.415], [3.985, 7.229, 20.908], [2.884, 0.244, 24.806], [7.552, 3.81, 19.313], [0.028, 1.999, 22.793], [2.557, 8.994, 22.992], [5.97, 0.201, 21.134], [9.28, 5.494, 24.38], [6.692, 3.744, 23.284], [5.277, 1.999, 22.8], [2.388, 3.69, 19.428], [10.026, 0.013, 14.934], [2.882, 7.244, 24.805], [5.166, 8.918, 20.626], [2.556, 5.494, 22.993], [8.698, 5.685, 19.206], [5.45, 8.44, 12.844], [7.862, 6.471, 15.146], [9.17, 3.587, 20.522], [5.95, 5.872, 15.326], [1.033, 9.076, 19.192], [5.71, 4.91, 12.8], [2.76, 0.696, 17.148], [4.2, 3.551, 14.612], [5.81, 3.559, 16.804], [7.487, 5.212, 11.165], [6.304, 8.878, 16.046], [7.915, 6.275, 13.441], [8.507, 9.937, 15.35], [7.147, 2.237, 16.539], [8.36, 3.091, 17.613], [3.536, 5.549, 19.107], [8.834, 5.256, 15.741], [7.374, 7.012, 17.504], [7.899, 7.36, 19.421], [7.66, 2.608, 14.997], [1.065, 7.156, 14.884], [4.659, 5.155, 14.102], [5.169, 9.86, 14.377], [2.486, 7.3, 15.775], [1.554, 4.986, 11.817], [6.081, 5.233, 19.007], [3.294, 6.148, 13.365], [1.99, 7.507, 17.473]]}, "notes_on_the_results": {"known_limit": "Where our DFT code holds a lanthanide's 4f shell in the core, it uses pslibrary's PAW files with an added f projector. That projector was set by agreement with VASP, so a repeat in VASP isn't wholly independent. "}, "run_times": ["melt and quench of 2 cells with the learned potential PET-MAD, 64 runs (173 atoms): 3,286 to 8,444 s each on 4 vCPUs (AMD EPYC, Intel Xeon).", "r²SCAN relaxation in our DFT code, 126 runs (173 atoms): 131 to 970 s each on 16 vCPUs (AMD EPYC, Intel Xeon).", "HSE06 single point in our DFT code, 4 runs (173 atoms): 811 to 1,374 s each on 16 vCPUs (AMD EPYC, Intel Xeon)."]}